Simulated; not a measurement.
{"formula": "AgAlO2", "space_group": "P6_3/mmc", "property": "point defect", "of": {"defect": "Sr on Ag's site"}, "method": {"name": "HSE06 supercell at one k-point, with the atoms held where r²SCAN left them after a search in PBEsol, and corrected for its size", "program": "VASP 6.6.1, with our DFT code for the band gap and the permittivities, and pydefect 0.10.1 for the correction", "known_error": "Twenty donors' levels were 0.13 eV from measured ones on average, but the eight deeper than 0.1 eV were 0.3 off and the worst 1.2."}, "notes": ["Charges from +1 to −1 were calculated, in a supercell of 96 atoms whose images lie 10.0 Å apart. There, at one mean-value k-point, away from Γ, VASP relaxed seven defect structures with PBEsol, and then, with r²SCAN, the best at each charge that the defect held. A relaxation stops, often at its first step in the second functional, once it is predicted to gain under 4 meV more in the first or 8 meV in the second, and that gain is counted. One that runs out of steps may have up to 50 meV left. The size correction (after Kumagai and Oba) uses a static permittivity of 8.1 to 11.0 by axis.", "Only the nearest neighbours are listed, so longer bonds may be left out.", "The remaining notes are on the crystal's structure and ground state.", "r²SCAN puts Cu's and Ag's filled d levels too high, so such a compound's gap is typically 0.8 to 1.5 eV too narrow, and can close."], "caution": "Some of these results are doubtful; see the notes after them.", "values": {"host_band_gap_eV": 2.84, "stable_charges": [1, 0], "further_charges_may_be_stable": true, "transition_levels": [{"charges": "+1/0", "above_valence_band_eV": 2.77, "below_conduction_band_eV": 0.07, "kind": "shallow donor"}]}, "structure": {"cell": {"a": 2.88, "c": 12.26}, "sites": [["Ag", "2c", "1/3", "2/3", 0.25], ["Al", "2a", 0, 0, 0], ["O", "4f", "1/3", "2/3", 0.0779]], "relaxed_in": "r²SCAN", "starting_structure": "a measured one from the Crystallography Open Database"}, "ground_state": {"method": "r²SCAN", "program": "our DFT code", "energy_above_hull_meV_per_atom": 0, "magnetic_order": "none"}, "notes_on_the_results": {"notes": ["VASP then ran HSE06 on two of the defect's structures and on the perfect cell, with the atoms held. Those are the states that were stable in r²SCAN or might become so, and the hybrid hasn't tested any other charge. The valence-band top is the perfect cell's highest level, moved by r²SCAN's step from its k-point to the true top, and the gap of 2.8 eV is HSE06's by our DFT code.", "As the Fermi level rises through the gap, the defect's charge goes from +1 to 0. (+1/0) is shallow: no deeper state of its electron was found, and a hydrogen-like model with a calculated band mass of 0.52 free-electron masses binds it by roughly 0.072 eV. No negative state was found to be stable in the gap.", "Counting from the valence-band top, the study from r²SCAN's energies, in the same gap, has (+1/0) shallow, about 0.072 eV from the conduction-band bottom by a hydrogen-like model.", "At a charge of +1, it has 2 O at 2.26 Å, where Ag had 2 O at 2.11 Å.", "At a charge of −1 the extra electrons spread widely from each of the search's usual starting structures that settled in PBEsol, whose conduction band lies too low. So three distorted starting structures were relaxed again at a k-point where that band lies 0.59 eV higher. None gave a settled structure with those electrons localised in the gap. A DX centre isn't ruled out.", "A shallow level's depth isn't the hybrid's own, since the model takes its mass and permittivity from the study in r²SCAN. HSE06 often makes so wide a gap too narrow, by a few tenths of an eV or, in the widest, by over 2 eV, so levels may lie further from one edge or both than is given, and one just inside the true gap may be missed."]}, "run_times": {"this_property": ["Our DFT code, r²SCAN single point (8 atoms, 128 k-points): 5 s on 4 vCPUs (AMD EPYC).", "Our DFT code, HSE06 single point with band energies (8 atoms, 128 k-points, bands at 2 k-points): 14 s on 16 vCPUs (AMD EPYC).", "Our DFT code, r²SCAN single point with band energies (8 atoms, 300 k-points, bands at 4 k-points): 5 s on 4 vCPUs (AMD EPYC).", "Our DFT code, r²SCAN DFPT Γ-point phonons, permittivity and Born charges with their ground state (8 atoms, 300 k-points, further k-points of its own for the field's response): 13 s on 16 vCPUs (AMD EPYC).", "pydefect, finite-size charge corrections, 7 runs: 2 to 3 s each on 4 vCPUs, summing to 16 s.", "Its runs, timed or not, include those on the perfect crystal, and the semilocal search for the defect's structures."]}}